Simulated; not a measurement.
{"formula": "RbZn2(BO3)Cl2", "space_group": "R32", "property": "second-order optical susceptibility", "method": {"name": "r²SCAN perturbation theory to third order, for the electrons at low frequency with the ions held", "program": "The DFT code, with our own scripts for the figures over directions", "known_error": "In our tests on 17 crystals with gaps over 1.5 eV in r²SCAN, a main entry was typically 15% from the one measured with infrared light and at worst 3 times it, in NaNO₂, and small entries were far rougher."}, "notes": ["The response has local fields but no excitons, and keeps r²SCAN's own gap, which is about 4.5 eV on its k-mesh, though a mesh can miss the band edges.", "d is half of χ⁽²⁾, in Voigt's notation with x along a and z along c. Symmetry, and Kleinman's at low frequency, gives the entries that aren't listed, and all change sign in the inverted crystal.", "A powder's d is Kurtz and Perry's root mean square over orientations, which ignores phase matching. The largest d is a size, without its sign.", "Miller's ratio is the powder's d over the cube of the mean linear susceptibility.", "r²SCAN can make the gap of an oxide of Zn far too narrow and the electrons' response too large, as in our tests it made ZnO's d₃₃ three times what Zu et al. (arXiv:2304.14532) measured.", "The remaining notes are on the crystal's structure and ground state.", "The gap in r²SCAN is typically 20 to 30% too narrow, by our tests."], "structure": {"cell": {"a": 4.972, "c": 27.379}, "sites": [["Rb", "3a", 0, 0, 0], ["Zn", "6c", 0, 0, 0.1926], ["B", "3b", 0, 0, 0.5], ["O", "9e", 0.7236, 0, 0.5], ["Cl", "6c", 0, 0, 0.275]], "relaxed_in": "r²SCAN", "starting_structure": "a calculated one from the Open Quantum Materials Database"}, "values": {"powder_d_pm_per_V": 0.42, "largest_d_with_pump_and_harmonic_polarised_alike_pm_per_V": 0.61, "light_polarised_for_that_d": "along a", "d_pm_per_V": {"d11": -0.61}, "refractive_indices_for_light_polarised": {"across c": 1.548, "along c": 1.544}, "miller_ratio_pm_per_V": 0.155}, "ground_state": {"method": "r²SCAN", "program": "dft", "energy_above_hull_meV_per_atom": 0, "magnetic_order": "none"}, "run_times": {"this_property": ["r²SCAN DFPT Raman tensors and χ⁽²⁾ with their ground state (9 atoms, 4×4×4 k-mesh, further k-points of its own for the field's response): 33 s on 16 vCPUs (AMD EPYC)."]}}